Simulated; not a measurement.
{"material": "amorphous SiO₂/largely crystalline HfO₂ with an oxide layer of Eu, at 3.6×10¹⁴ cations/cm²", "family": "thinner and thicker dipole layers between amorphous silica and largely crystalline hafnia", "design": {"dopant": "Eu", "codopant": null, "share": 50, "cations": 4}, "added_cations_1e14_per_cm2": {"Eu": 3.63}, "method": "Learned potentials made this structure. NEP89 quenched the two films, and PET-MAD relaxed them, and then, with every mass set to 25 u, melted the middle of the stack at 5000 K, held it at 3200 K for 4.5 ps, cooled it to 1400 K in 9 ps and then to 100 K, and relaxed it. r²SCAN in VASP at 420 eV (PAW, Γ point, dipole correction) then relaxed it for up to 12 steps, towards 0.12 eV/Å. Atoms tagged 0 stayed where the potentials put them, and those tagged 2 moved as one body. A threshold shift is the vacuum step of a blank, which is the same stack with a layer of HfO₂, less this stack's. The learned potential is poor for open 4f shells, so it melted Y in place of Eu, and only the DFT relaxation tells the two apart. There Eu is trivalent, with its 4f electrons held in the core, so their levels are left out of the gap. Our DFT code has no PAW file of Eu, Gd or Yb with 4f in the core, so VASP calculated these cells. The undoped ones are our DFT code's. The blank's layer has as many cations as this one. What HSE06 adds to the blank is taken from a blank with eight. No cell was tested for whether bonds still join the silica to the hafnia.", "check_against_measurements": "At this dose the method failed its check. With La, Al and Y, mean shifts from the blank were 0.165 V off, where predicting no shift gives 0.166, though the three came out in the measured order. From the stack with no layer, which wasn't the check's zero, they were 0.05 V off. The measured values were interpolated or scaled from other doses, and the other elements and quantities are unchecked at this one. No measured shift was compared for Eu.", "limits": "There is no silicon channel, gate metal or fixed charge, and the layer was put at the interface by hand. The potentials have no explicit long-range electrostatics. PET-MAD's energies favour large dipoles more than r²SCAN's do, so it probably exaggerates differences between layers. The slab's free faces can set its gap. The melt's height is fixed by an assumed volume for each oxide, which the added thickness mostly repeats.", "note": "This is one small glass. Its step scatters from glass to glass by 0.6 to 1.2 V, depending on the layer, so only the mean of many is a prediction. A state's shares are of its weight inside VASP's PAW spheres, and another division would give other shares.", "zero_of_the_shifts": "The blank only adds HfO₂ to HfO₂, which should shift nothing, yet its vacuum step lies 0.21 ± 0.05 V from that of the stack with no layer, for an unknown cause. So the zero of these shifts is unsure by about that much, and those from the blank were mostly more negative than the measured ones.", "threshold_shift_of_all_cells_V": {"mean": -0.26, "standard_error": 0.078, "cells": 127, "mean_from_the_stack_with_no_layer": -0.049}, "r2SCAN": {"vacuum_step_hafnia_less_silica_eV": -1.744, "slab_gap_eV": 4.13, "highest_filled_state_shares": {"Si": 0.0, "O": 0.95, "Hf": 0.02, "Eu": 0.03}, "lowest_empty_state_shares": {"Si": 0.0, "O": 0.14, "Hf": 0.72, "Eu": 0.14}, "threshold_shift_V": 0.304, "largest_force_left_eV_per_angstrom": 0.094, "dopants": {"Eu": {"effective_coordination_number": 5.95, "oxygen_bond_angstrom": 2.335, "share_of_its_oxygens_on_Si": 0.37, "share_of_its_oxygens_on_Hf": 0.68}}, "Si_O_Si_bridges": 43, "oxygens_on_one_Si": 10, "O_O_bonds": 0}, "structure_from_the_learned_potentials": {"cell_angstrom": [10.5, 10.5, 28.0], "elements": "Si Si Si O O Si O Si O O O O O Si O Si O Si O O O Si O O Si O O O O O Si Si Si O Si Si O Si O O O O Si O Si O O O O O Si Si O O O Si Si O O O Si O O Si O O O O O O O O O O Hf O Hf Hf Hf O O Hf O O O O O O Hf Hf O Hf Hf O O Hf Hf O O Hf Hf Hf O O O Hf O Hf O Hf Hf O O O O O Hf O O Hf O O O O O O O O O O Hf O O O O O Hf O O Hf O O O Hf O O O Eu O Eu Eu O Eu O", "tags": "0111111110000101010111011111001000110011111001111100000000010000100101112111222211211221122121221212212121112212111211221111212112112221212222211111111111", "positions_angstrom": [[6.223, 4.49, 6.662], [6.168, 4.236, 9.775], [8.506, 2.585, 10.736], [3.26, 2.427, 12.238], [10.121, 6.031, 11.446], [1.087, 5.766, 10.78], [0.968, 5.027, 9.359], [9.442, 7.775, 14.784], [9.364, 9.233, 15.559], [4.187, 0.811, 6.012], [7.568, 8.087, 6.114], [6.368, 3.982, 8.19], [7.666, 4.291, 5.914], [5.791, 9.128, 12.075], [9.73, 7.758, 7.595], [4.743, 2.273, 11.574], [4.166, 2.169, 8.206], [7.418, 2.064, 13.471], [9.373, 4.705, 7.849], [8.509, 1.961, 12.22], [2.402, 10.425, 14.17], [2.966, 9.454, 12.956], [4.89, 8.663, 6.467], [2.98, 7.934, 13.463], [9.268, 7.416, 11.634], [5.863, 5.782, 9.942], [7.875, 7.276, 10.813], [6.849, 9.998, 11.082], [3.679, 10.112, 8.305], [10.27, 10.38, 7.322], [7.372, 10.491, 9.567], [9.988, 9.17, 8.336], [6.169, 7.696, 6.922], [6.127, 0.39, 8.487], [6.423, 7.26, 10.055], [2.254, 3.612, 12.766], [9.416, 6.224, 5.565], [9.2, 7.764, 6.06], [9.905, 3.203, 10.22], [1.945, 4.843, 11.794], [4.494, 9.963, 12.599], [10.185, 8.609, 11.044], [1.236, 8.667, 10.536], [8.571, 9.499, 9.013], [10.389, 3.931, 8.861], [5.334, 8.012, 10.982], [8.097, 1.421, 9.718], [7.491, 3.831, 10.599], [1.857, 7.164, 10.589], [9.136, 7.771, 13.186], [9.216, 4.729, 6.219], [3.746, 9.859, 6.685], [6.428, 7.874, 8.546], [5.076, 3.48, 6.057], [2.205, 9.547, 6.145], [0.645, 10.102, 5.989], [0.906, 2.618, 6.32], [0.977, 9.071, 8.956], [0.717, 1.18, 5.517], [4.956, 3.512, 10.561], [3.995, 2.358, 6.586], [5.842, 6.102, 6.624], [2.51, 2.918, 6.194], [4.596, 0.791, 8.968], [4.584, 1.007, 10.553], [0.59, 2.769, 7.94], [10.373, 3.712, 5.643], [2.101, 9.601, 11.532], [10.183, 8.895, 5.294], [7.469, 0.849, 14.509], [5.918, 2.215, 12.717], [3.031, 4.146, 14.07], [9.697, 4.772, 20.884], [5.953, 8.837, 16.498], [7.927, 4.839, 17.526], [6.306, 8.356, 13.43], [0.948, 0.637, 21.177], [6.197, 8.545, 22.274], [2.693, 3.298, 22.276], [6.197, 10.019, 20.885], [4.414, 3.388, 18.752], [9.732, 2.204, 18.631], [6.197, 2.046, 20.691], [0.871, 0.976, 19.02], [0.797, 8.604, 18.099], [4.445, 2.002, 22.649], [0.947, 2.007, 22.649], [4.375, 0.861, 19.07], [6.146, 2.304, 18.52], [9.697, 3.3, 22.276], [2.698, 10.022, 20.89], [9.71, 7.531, 18.621], [6.194, 3.297, 22.276], [5.856, 0.985, 17.003], [0.947, 7.255, 22.65], [9.7, 8.549, 22.278], [4.403, 10.096, 17.399], [2.697, 2.049, 20.691], [0.952, 3.456, 18.713], [4.447, 0.635, 21.176], [4.445, 5.883, 21.169], [6.303, 7.618, 18.591], [6.2, 7.295, 20.687], [4.389, 6.13, 18.903], [7.943, 2.002, 22.647], [10.021, 3.089, 14.861], [2.553, 6.084, 17.005], [2.662, 2.205, 18.53], [7.948, 7.252, 22.643], [0.946, 5.888, 21.173], [4.47, 4.915, 17.253], [0.943, 4.449, 22.703], [0.959, 2.813, 13.361], [9.674, 6.008, 17.322], [9.444, 3.428, 16.911], [4.445, 4.443, 22.697], [0.906, 4.882, 17.33], [6.352, 6.253, 17.135], [9.703, 2.051, 20.692], [2.698, 8.547, 22.276], [8.026, 8.637, 18.279], [2.85, 0.86, 16.932], [0.64, 4.662, 15.322], [8.117, 0.951, 18.557], [7.945, 4.444, 22.698], [6.217, 3.762, 17.026], [9.699, 10.022, 20.889], [7.889, 6.176, 19.12], [0.528, 7.488, 15.066], [6.196, 4.769, 20.884], [2.657, 7.549, 18.457], [8.112, 3.343, 14.265], [4.448, 7.25, 22.643], [2.696, 7.298, 20.689], [9.708, 7.301, 20.69], [3.012, 8.705, 16.764], [7.946, 5.884, 21.172], [1.019, 6.213, 19.067], [2.694, 4.771, 20.888], [7.947, 0.633, 21.176], [4.449, 9.692, 22.701], [7.946, 9.694, 22.702], [0.949, 9.697, 22.706], [6.171, 7.326, 15.15], [0.43, 1.492, 15.705], [4.644, 6.05, 15.347], [2.789, 3.541, 16.853], [2.465, 6.271, 14.662], [4.53, 8.672, 18.832], [1.118, 9.647, 16.007], [2.531, 2.039, 15.051], [8.137, 6.895, 15.303], [7.689, 10.366, 16.456], [7.929, 3.465, 18.966]]}, "structure_after_r2SCAN": {"cell_angstrom": [10.5, 10.5, 28.0], "elements": "Si Si Si O O Si O Si O O O O O Si O Si O Si O O O Si O O Si O O O O O Si Si Si O Si Si O Si O O O O Si O Si O O O O O Si Si O O O Si Si O O O Si O O Si O O O O O O O O O O Hf O Hf Hf Hf O O Hf O O O O O O Hf Hf O Hf Hf O O Hf Hf O O Hf Hf Hf O O O Hf O Hf O Hf Hf O O O O O Hf O O Hf O O O O O O O O O O Hf O O O O O Hf O O Hf O O O Hf O O O Eu O Eu Eu O Eu O", "tags": "0111111110000101010111011111001000110011111001111100000000010000100101112111222211211221122121221212212121112212111211221111212112112221212222211111111111", "positions_angstrom": [[6.223, 4.49, 6.662], [6.125, 4.269, 9.757], [8.475, 2.618, 10.698], [3.104, 2.455, 12.039], [10.097, 6.066, 11.304], [1.085, 5.825, 10.694], [1.014, 5.007, 9.32], [9.227, 7.673, 14.694], [9.099, 9.128, 15.446], [4.187, 0.811, 6.012], [7.568, 8.087, 6.114], [6.368, 3.982, 8.19], [7.666, 4.291, 5.914], [5.776, 9.216, 12.034], [9.73, 7.758, 7.595], [4.631, 2.32, 11.491], [4.166, 2.169, 8.206], [7.273, 2.231, 13.372], [9.373, 4.705, 7.849], [8.429, 2.017, 12.191], [2.299, 10.492, 14.028], [2.945, 9.549, 12.856], [4.89, 8.663, 6.467], [2.935, 8.027, 13.337], [9.23, 7.428, 11.554], [5.811, 5.808, 9.968], [7.857, 7.307, 10.724], [6.852, 10.062, 11.062], [3.679, 10.112, 8.305], [10.27, 10.38, 7.322], [7.385, 10.518, 9.543], [9.988, 9.17, 8.336], [6.169, 7.696, 6.922], [6.127, 0.39, 8.487], [6.381, 7.283, 10.044], [2.13, 3.627, 12.62], [9.416, 6.224, 5.565], [9.2, 7.764, 6.06], [9.884, 3.25, 10.229], [1.918, 4.988, 11.802], [4.485, 10.054, 12.577], [10.202, 8.646, 11.1], [1.234, 8.713, 10.523], [8.571, 9.499, 9.013], [10.389, 3.931, 8.861], [5.316, 8.081, 10.961], [8.12, 1.448, 9.67], [7.436, 3.845, 10.587], [1.864, 7.216, 10.543], [8.967, 7.656, 13.101], [9.216, 4.729, 6.219], [3.746, 9.859, 6.685], [6.428, 7.874, 8.546], [5.076, 3.48, 6.057], [2.205, 9.547, 6.145], [0.645, 10.102, 5.989], [0.906, 2.618, 6.32], [0.977, 9.071, 8.956], [0.717, 1.18, 5.517], [4.88, 3.545, 10.479], [3.995, 2.358, 6.586], [5.842, 6.102, 6.624], [2.51, 2.918, 6.194], [4.596, 0.791, 8.968], [4.563, 1.009, 10.539], [0.59, 2.769, 7.94], [10.373, 3.712, 5.643], [2.122, 9.701, 11.425], [10.183, 8.895, 5.294], [7.423, 1.065, 14.449], [5.777, 2.293, 12.652], [2.938, 4.093, 13.938], [9.456, 4.946, 20.623], [5.736, 8.886, 16.368], [7.7, 4.977, 17.245], [6.28, 8.46, 13.393], [0.707, 0.811, 20.916], [5.956, 8.719, 22.013], [2.452, 3.473, 22.016], [5.956, 10.193, 20.624], [4.202, 3.528, 18.538], [9.49, 2.366, 18.395], [5.955, 2.221, 20.431], [0.62, 1.132, 18.784], [0.583, 8.709, 17.91], [4.204, 2.176, 22.388], [0.705, 2.181, 22.388], [4.138, 1.017, 18.847], [5.925, 2.447, 18.284], [9.455, 3.475, 22.016], [2.457, 10.196, 20.63], [9.481, 7.639, 18.382], [5.952, 3.472, 22.015], [5.613, 1.079, 16.813], [0.705, 7.429, 22.389], [9.458, 8.724, 22.017], [4.17, 10.198, 17.228], [2.456, 2.223, 20.43], [0.689, 3.594, 18.489], [4.205, 0.809, 20.915], [4.203, 6.058, 20.909], [6.066, 7.755, 18.368], [5.958, 7.47, 20.426], [4.152, 6.277, 18.689], [7.701, 2.176, 22.387], [9.801, 3.14, 14.648], [2.36, 6.166, 16.793], [2.419, 2.326, 18.324], [7.706, 7.426, 22.382], [0.704, 6.062, 20.913], [4.248, 5.014, 17.073], [0.701, 4.623, 22.442], [0.781, 2.891, 13.158], [9.475, 6.096, 17.111], [9.19, 3.517, 16.652], [4.204, 4.617, 22.437], [0.703, 4.998, 17.102], [6.075, 6.339, 16.964], [9.461, 2.225, 20.432], [2.456, 8.722, 22.015], [7.803, 8.755, 18.116], [2.584, 0.919, 16.809], [0.464, 4.668, 15.114], [7.858, 1.099, 18.446], [7.704, 4.619, 22.438], [5.987, 3.869, 16.789], [9.458, 10.196, 20.629], [7.666, 6.311, 18.861], [0.33, 7.448, 14.945], [5.954, 4.943, 20.623], [2.44, 7.652, 18.238], [7.906, 3.579, 14.07], [4.207, 7.424, 22.382], [2.454, 7.473, 20.429], [9.466, 7.475, 20.43], [2.829, 8.779, 16.579], [7.704, 6.058, 20.911], [0.796, 6.34, 18.828], [2.452, 4.945, 20.627], [7.705, 0.808, 20.916], [4.207, 9.866, 22.44], [7.704, 9.868, 22.441], [0.708, 9.871, 22.446], [5.968, 7.351, 15.027], [0.159, 1.531, 15.493], [4.462, 6.079, 15.135], [2.555, 3.637, 16.7], [2.296, 6.272, 14.392], [4.3, 8.815, 18.664], [0.886, 9.697, 15.8], [2.34, 2.094, 14.904], [7.904, 6.776, 15.189], [7.516, 10.458, 16.342], [7.706, 3.622, 18.696]]}, "run_times": ["melt and quench of 2 cells with the learned potential PET-MAD, 64 runs (154 atoms): 1,886 to 5,614 s each on 4 vCPUs (AMD EPYC, Intel Xeon).", "r²SCAN relaxation in VASP, 127 runs (154 atoms): 874 to 3,984 s each on 16 vCPUs (AMD EPYC, Intel Xeon).", "HSE06 single point in VASP, 4 runs (154 atoms): 1,485 to 1,872 s each on 16 vCPUs (AMD EPYC, Intel Xeon)."]}